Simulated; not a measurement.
{"formula": "Y8IrZn2", "space_group": "C2/m", "property": "Bader charges", "method": {"name": "r²SCAN, with Bader's analysis of the density", "program": "our DFT code", "known_error": "In our tests on over 100 crystals, our DFT code's and VASP's mean charges of an element differed by 0.01 e in the median, and by about 0.3 e at most, in perchlorates, where our DFT code's match a calculation with all the electrons."}, "notes": ["Sites are numbered by element in the order of the structure's list, and are given only where an element's atoms differ by 0.05 e or more.", "A Bader charge is not an oxidation state: in a salt it's usually smaller, and in an alloy it also counts how the atoms share the space.", "Our own script averages the atoms' charges, and gives any maximum of the density on a bond between two like atoms of a non-metal or metalloid to those atoms.", "Electrons between the atoms, as in an electride, count as an atom's unless the density has a maximum there.", "The values leave out spin–orbit coupling."], "caution": "The crystal's structure or ground state is in some doubt; see the notes after the results.", "structure": {"cell": {"a": 17.658, "b": 5.122, "c": 6.721, "beta": 105.14}, "sites": [["Y", "4i", 0.0878, 0, 0.4337], ["Y", "4i", 0.1598, 0, 0.9681], ["Y", "4i", 0.2979, 0, 0.676], ["Y", "4i", 0.4705, 0, 0.2095], ["Ir", "2a", 0, 0, 0], ["Zn", "4i", 0.3114, 0, 0.2675]], "relaxed_in": "r²SCAN", "starting_structure": "a calculated one from the Alexandria database"}, "values": {"mean_charges_e": {"Y": 1.09, "Ir": -3.66, "Zn": -2.52}, "charges_of_unlike_sites_e": {"Y1": 0.79, "Y2": 1.28, "Y3": 1.09, "Y4": 1.18}, "mean_basin_volumes_Å3": {"Y": 21.7, "Ir": 45.0, "Zn": 37.3}}, "ground_state": {"method": "r²SCAN", "program": "our DFT code", "energy_above_hull_meV_per_atom": 49, "magnetic_order": "ferromagnetic", "kind_of_order_is_decided_in_this_method": false}, "notes_on_the_results": {"notes": ["The remaining notes are on the crystal's structure and ground state.", "The magnetic order is undecided, since the lowest states are too close to rank with confidence. DFT often gives a metal weak moments that the real one lacks, so this one's may not be real."]}, "run_times": {"this_property": ["Our DFT code, r²SCAN single point with Bader charges (11 atoms, 320 k-points, spin-polarised): 68 s on 16 vCPUs (AMD EPYC)."]}}